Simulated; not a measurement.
{"subject": "A step of wet etching: the Si–H bond of SiH₂(CH₃)–H, attacked in water by HF₂⁻, with 3 further water molecules", "context": "The cluster is a free molecule that stands for one site of hydrogen-rich SiC or SiCO, with no lattice to hold it. The etchant is met in buffered and dilute HF. Clusters and etchants are crossed systematically, so this needn't be a workable etch, and one step's rate isn't a film's etch rate.", "cluster_smiles": "C[SiH2:1][H:2]", "etchant_smiles": "[F-:3].F", "numbered_atoms": "1 is the centre, 2 leaves it, and 3 or an atom like it attacks. Protons on N, O, S and halogens are free to move, so the names are of the starting forms.", "total_charge": -1, "method": {"search": "A learned potential (OrbMol-v2), with a correction for the solvent that we fitted to DFT, searched at random for the complexes, intermediates and saddles, with protons passing directly or by way of the other molecules. It kept only paths on which the named etchant breaks the named bond, though a water may bind the centre too, and which leave the cluster's other bonds whole. So an attack by another of the molecules, on another bond or on a capping group may be faster. Most of that search ran on a quicker network that we taught to copy the potential, which then refined the lowest. All structures are closed shells, so no path by way of radicals, or of the solid's own electrons and holes, was searched.", "structures_and_vibrations": "B3LYP-D4 in PySCF, in a C-PCM continuum of water with SMD's radii (but at least 2 Å for metals), then converged the lowest candidates, followed each saddle downhill to both its ends by relaxations in short steps, and gave the vibrations, by differences of its forces. Its basis is def2-SVP on H to F, and def2-TZVP on heavier atoms without the main groups' f functions, with diffuse functions on N, chalcogens and halogens. Every structure, vibration and energy here is from DFT or beyond. ", "energies": "Final energies are single points by PySCF, in the def2-TZVPD basis with density fitting, in SMD's continuum of water at 25 °C, with SMD18's radii for Br and I and at least 2 Å for each metal. Elements past Kr have def2's scalar-relativistic core potentials, and there is no other relativity, no spin–orbit coupling and no counterpoise correction. The second continuum is C-PCM, with 1.2 times the van der Waals radii (1.32 Å for H, and at least 2.4 Å for metals) and no surface tensions. The values in a vacuum are on the same structures. There most ions with two or more negative charges don't bind their last electrons, which only the basis holds in. CCSD(T) is a composite estimate of its basis limit in a vacuum, with ωB97M-V's solvation energy added: Hartree–Fock in quadruple zeta, MP2's correlation extrapolated from triple and quadruple zeta (both by PySCF), and Psi4's DLPNO-CCSD(T) less its local MP2 in triple zeta, with its normal cut-offs, but for a tight one on pairs and looser ones on triples. The bases are jun-cc-pV(n+d)Z for H, B to F and Al to Cl, cc-pwCVnZ for the d block, and aug-cc-pwCVnZ less its highest diffuse shell for the heavier p block, with core potentials from Cu on. The d block's outer cores and the heavier p block's d shells are correlated, and other cores are frozen. On 14 small reactions of ours, the local approximation was 0.014 eV (0.6% of their mean size) from canonical CCSD(T) on average, and at most 0.04 eV (3%), and bound every complex a little too weakly.", "charges_and_bond_orders": "Charges, Wiberg's bond orders (both in intrinsic atomic orbitals) and frontier levels are ωB97M-V's in SMD. Atoms are numbered by their lines in that point's own structure, and angles are in degrees.", "free_energies": "A free energy adds to each method's energy the zero-point and thermal terms of a rigid rotor and harmonic oscillator, with Grimme's free-rotor entropy for soft modes, at 1 mol/L. Each state is the lowest arrangement that was found for it, with no symmetry number or entropy of conformers, so values are for one bond. Changes of conformer and of hydrogen bonds, the moves of protons away from an intermediate's centre or within the reactants' and products' complexes, and a metal's uptake of water are all taken to be fast.", "barriers_and_rates": "The barrier is the largest rise in free energy along the path, from the separate reactants, their complex, or any intermediate that is reached before that rise's top. B3LYP-D4, with estimated thermal terms, judges which minima off the path are so reached. But where such a minimum seemed deep enough to raise the barrier, and its way in lay within about 30 kJ/mol of that top, ωB97M-V at 25 °C settles it for all methods. Every method's barrier is along the path that is lowest by ωB97M-V, which needn't be its own lowest. Rates are Eyring's, with no tunnelling or recrossing. The continuum is that of pure water at 25 °C at every temperature, which is a rough stand-in for a hot or concentrated bath, and its own entropy is counted in the energy. Bringing molecules together costs a gas's entropy here, so a barrier from the separate reactants probably grows too fast with temperature, by roughly 15 kJ/mol in 100 K, and these rates give no reliable activation energy."}, "known_errors": "These calculations missed their check against measurements, in every method. On 31 measured rates of molecules in water, ωB97M-V's barriers are 13 kJ/mol (17%) off on average, which is over a hundredfold in rate. It orders 49 of 53 clearly different pairs of molecules' rates rightly, but its differences are about as far off as the measured ones are large. Against 19 etch rates of Si, Ge and their compounds, each taken as one site's barrier, it's 27 kJ/mol (30%) off, and orders only 16 of 21 clear pairs rightly, so it doesn't predict selectivities. Its 22 activation energies are 30 kJ/mol (51%) too low on average. No molecule tested an oxidation, fluoride's attack on Si, or any bond of Si or Ge but Si–O, and nothing tested HfO₂, ZrO₂, a low-k film or any III–V compound but AlN. For Si–Si and Si–H bonds, ωB97M-V's barriers are 4 kJ/mol (5%) off on average against five etch rates of silicon, in baths with no oxidant. In our own tests, three new searches in place of the one, with an earlier and less thorough way of following them up, moved 102 barriers by 4 kJ/mol (6%) on average, 13 of them by over 10, and by at most 26. Converging and vibrating the structures again in a triple-zeta basis on every atom moved 21 smaller cases' barriers by 1.2 kJ/mol (1.4%) on average, and by at most 4. The forces leave out the grid's response. Adding it, on a finer grid, moved 34 structures' free energies by 0.3 kJ/mol on average (0.4% of a typical barrier), and by at most 3.", "separate_reactants": {"about": "The zero of every level is the cluster alone at 1 mol/L, and the etchant together with its waters at 1 mol/L, each in the continuum. The etchant's waters are arranged as in a further search, for forms with fewer hydrogen bonds, whose softer vibrations lower the free energy. ", "cluster": {"centre": "Si2", "centre's_charge": 0.82, "centre's_neighbours": [{"atoms": "Si2–H6", "group": "H, which leaves", "length_ang": 1.488, "bond_order": 0.95, "charge": -0.17}, {"atoms": "Si2–C1", "group": "CH₃", "length_ang": 1.869, "bond_order": 0.91, "charge": -0.89, "angle_from_the_leaving_atom": 111}, {"atoms": "Si2–H7", "group": "H", "length_ang": 1.488, "bond_order": 0.95, "charge": -0.17, "angle_from_the_leaving_atom": 108}, {"atoms": "Si2–H8", "group": "H", "length_ang": 1.488, "bond_order": 0.95, "charge": -0.17, "angle_from_the_leaving_atom": 108}], "highest_filled_eV": -11.282, "lowest_empty_eV": 1.34}, "etchant_with_its_waters": {"molecules": "HF₂⁻ + 3 H₂O", "highest_filled_eV": -11.33, "imaginary_modes_counted_as_real_per_cm": ["52i"]}}, "mechanism": "associative: the centre takes a new group, and the bond breaks afterwards", "lowest_path_found": [{"point": "the reactants' complex", "molecules": "SiCH₆ + HF₂⁻ + 3 H₂O", "free_energy_at_25_C_kJ_per_mol": {"ωB97M-V": 37.8, "PBE0-D3(BJ)": 34.1, "r²SCAN-D4": 33.4, "LC-ωPBE-D3(BJ)": 38.5, "CCSD(T)": 42.9, "ωB97M-V in C-PCM": 37.3}, "energy_without_thermal_terms_by_ωB97M-V_kJ_per_mol": -17.1, "centre": "Si2", "centre's_charge": 0.81, "centre's_neighbours": [{"atoms": "Si2–H3", "group": "H, which leaves", "length_ang": 1.488, "bond_order": 0.95, "charge": -0.16}, {"atoms": "Si2–C1", "group": "CH₃", "length_ang": 1.867, "bond_order": 0.91, "charge": -0.88, "angle_from_the_leaving_atom": 111}, {"atoms": "Si2–H12", "group": "H", "length_ang": 1.489, "bond_order": 0.94, "charge": -0.17, "angle_from_the_leaving_atom": 108}, {"atoms": "Si2–H13", "group": "H", "length_ang": 1.489, "bond_order": 0.94, "charge": -0.17, "angle_from_the_leaving_atom": 108}]}, {"point": "saddle 1", "what": "Between the two ends of its descents, Si2–F5 forms.", "unstable_mode_per_cm": "116i", "that_mode_mostly_changes": ["Si2–F5"], "free_energy_at_25_C_kJ_per_mol": {"ωB97M-V": 89.9, "PBE0-D3(BJ)": 90.2, "r²SCAN-D4": 85.9, "LC-ωPBE-D3(BJ)": 93.9, "CCSD(T)": 100.2, "ωB97M-V in C-PCM": 83.5}, "energy_without_thermal_terms_by_ωB97M-V_kJ_per_mol": 27.7, "centre": "Si2", "centre's_charge": 0.84, "centre's_neighbours": [{"atoms": "Si2–H3", "group": "H, which leaves", "length_ang": 1.541, "bond_order": 0.81, "charge": -0.27}, {"atoms": "Si2–C1", "group": "CH₃", "length_ang": 1.88, "bond_order": 0.88, "charge": -0.88, "angle_from_the_leaving_atom": 99}, {"atoms": "Si2–F5", "group": "F", "length_ang": 2.234, "bond_order": 0.17, "charge": -0.74, "hydrogen_bonds_accepted": 1, "angle_from_the_leaving_atom": 174}, {"atoms": "Si2–H12", "group": "H", "length_ang": 1.483, "bond_order": 0.93, "charge": -0.18, "angle_from_the_leaving_atom": 97}, {"atoms": "Si2–H13", "group": "H", "length_ang": 1.484, "bond_order": 0.93, "charge": -0.17, "angle_from_the_leaving_atom": 99}]}, {"point": "intermediate 1", "what": "an adduct", "molecules": "SiCH₆F⁻ + HF + 3 H₂O", "free_energy_at_25_C_kJ_per_mol": {"ωB97M-V": 84.6, "PBE0-D3(BJ)": 84.6, "r²SCAN-D4": 80.0, "LC-ωPBE-D3(BJ)": 90.1, "CCSD(T)": 93.3, "ωB97M-V in C-PCM": 77.2}, "energy_without_thermal_terms_by_ωB97M-V_kJ_per_mol": 19.1, "centre": "Si2", "centre's_charge": 0.9, "centre's_neighbours": [{"atoms": "Si2–H3", "group": "H, which leaves", "length_ang": 1.579, "bond_order": 0.75, "charge": -0.31}, {"atoms": "Si2–C1", "group": "CH₃", "length_ang": 1.891, "bond_order": 0.86, "charge": -0.88, "angle_from_the_leaving_atom": 94}, {"atoms": "Si2–F5", "group": "F", "length_ang": 1.948, "bond_order": 0.27, "charge": -0.7, "hydrogen_bonds_accepted": 1, "angle_from_the_leaving_atom": 175}, {"atoms": "Si2–H12", "group": "H", "length_ang": 1.493, "bond_order": 0.9, "charge": -0.21, "angle_from_the_leaving_atom": 92}, {"atoms": "Si2–H13", "group": "H", "length_ang": 1.492, "bond_order": 0.91, "charge": -0.19, "angle_from_the_leaving_atom": 94}]}, {"point": "saddle 2", "what": "Between the two ends of its descents, Si2–H3 breaks and H14 moves from F4 to H3.", "unstable_mode_per_cm": "477i", "that_mode_mostly_changes": ["Si2–H3", "H3–H14", "F4–H14"], "free_energy_at_25_C_kJ_per_mol": {"ωB97M-V": 82.9, "PBE0-D3(BJ)": 79.5, "r²SCAN-D4": 69.2, "LC-ωPBE-D3(BJ)": 88.7, "CCSD(T)": 91.7, "ωB97M-V in C-PCM": 82.7}, "energy_without_thermal_terms_by_ωB97M-V_kJ_per_mol": 27.3, "note": "By ωB97M-V, with the thermal terms, it lies under a neighbouring minimum, and so is no barrier from that side.", "centre": "Si2", "centre's_charge": 1.07, "centre's_neighbours": [{"atoms": "Si2–H3", "group": "H, which leaves", "length_ang": 1.775, "bond_order": 0.4, "charge": -0.28}, {"atoms": "Si2–C1", "group": "CH₃", "length_ang": 1.878, "bond_order": 0.86, "charge": -0.89, "angle_from_the_leaving_atom": 89}, {"atoms": "Si2–F5", "group": "F", "length_ang": 1.764, "bond_order": 0.41, "charge": -0.64, "hydrogen_bonds_accepted": 1, "angle_from_the_leaving_atom": 174}, {"atoms": "Si2–H12", "group": "H", "length_ang": 1.485, "bond_order": 0.9, "charge": -0.19, "angle_from_the_leaving_atom": 82}, {"atoms": "Si2–H13", "group": "H", "length_ang": 1.482, "bond_order": 0.9, "charge": -0.2, "angle_from_the_leaving_atom": 87}], "other_changing_bonds": [{"atoms": "H3–H14", "length_ang": 1.022, "bond_order": 0.38}, {"atoms": "F4–H14", "length_ang": 1.133, "bond_order": 0.42}]}, {"point": "the products' complex", "molecules": "SiCH₅F₂⁻ + H₂ + 3 H₂O", "free_energy_at_25_C_kJ_per_mol": {"ωB97M-V": -48.2, "PBE0-D3(BJ)": -31.7, "r²SCAN-D4": -46.5, "LC-ωPBE-D3(BJ)": -35.6, "CCSD(T)": -43.8, "ωB97M-V in C-PCM": -49.9}, "energy_without_thermal_terms_by_ωB97M-V_kJ_per_mol": -94.8, "centre": "Si2", "centre's_charge": 1.28, "centre's_neighbours": [{"atoms": "Si2–H3", "group": "H₂, which leaves", "length_ang": 4.219, "bond_order": 0, "charge": 0.0}, {"atoms": "Si2–C1", "group": "CH₃", "length_ang": 1.88, "bond_order": 0.83, "charge": -0.9}, {"atoms": "Si2–F4", "group": "F", "length_ang": 1.907, "bond_order": 0.33, "charge": -0.63, "hydrogen_bonds_accepted": 2}, {"atoms": "Si2–F5", "group": "F", "length_ang": 1.748, "bond_order": 0.45, "charge": -0.69, "hydrogen_bonds_accepted": 0}, {"atoms": "Si2–H12", "group": "H", "length_ang": 1.487, "bond_order": 0.89, "charge": -0.22}, {"atoms": "Si2–H13", "group": "H", "length_ang": 1.487, "bond_order": 0.89, "charge": -0.22}], "imaginary_modes_counted_as_real_per_cm": ["50i"]}], "barrier": {"at_25_C_kJ_per_mol": {"ωB97M-V": 89.9, "PBE0-D3(BJ)": 90.2, "r²SCAN-D4": 85.9, "LC-ωPBE-D3(BJ)": 93.9, "CCSD(T)": 100.2, "ωB97M-V in C-PCM": 83.5}, "range_over_the_methods_kJ_per_mol": 16.7, "that_range_as_percent_of_ωB97M-V's_barrier": 19, "by_ωB97M-V_it_runs": "from the separate reactants to saddle 1", "its_parts_by_ωB97M-V_kJ_per_mol": {"energy_in_a_vacuum": 30.6, "the_continuum": -2.8, "zero_point_energy": 9.6, "thermal_enthalpy": -4.6, "minus_T_times_entropy": 57.2}, "the_same_rise_by_the_structures'_B3LYP-D4_kJ_per_mol": 98.1}, "rates": [{"celsius": 25, "barrier_by_ωB97M-V_kJ_per_mol": 89.9, "log10_of_the_rate_per_second_with_1_mol_per_L_of_etchant": {"ωB97M-V": -3.0, "PBE0-D3(BJ)": -3.0, "r²SCAN-D4": -2.2, "LC-ωPBE-D3(BJ)": -3.7, "CCSD(T)": -4.8, "ωB97M-V in C-PCM": -1.8}, "log10_of_the_dilute_rate_constant_from_the_separate_reactants_by_ωB97M-V_L_per_mol_s": -3.0}, {"celsius": 80, "barrier_by_ωB97M-V_kJ_per_mol": 100.0, "log10_of_the_rate_per_second_with_1_mol_per_L_of_etchant": {"ωB97M-V": -1.9, "PBE0-D3(BJ)": -2.0, "r²SCAN-D4": -1.3, "LC-ωPBE-D3(BJ)": -2.5, "CCSD(T)": -3.5, "ωB97M-V in C-PCM": -1.0}}], "another_path": {"mechanism": "direct: no adduct of the new group was found to lie on the path", "points": ["the reactants' complex", {"point": "saddle 3", "what": "Between the two ends of its descents, Si2–F4 forms, Si2–H3 breaks and H14 moves from F5 to H3.", "unstable_mode_per_cm": "449i", "that_mode_mostly_changes": ["F5–H14", "Si2–H3"], "free_energy_at_25_C_kJ_per_mol": {"ωB97M-V": 94.1, "PBE0-D3(BJ)": 96.1, "r²SCAN-D4": 86.3, "LC-ωPBE-D3(BJ)": 98.6, "CCSD(T)": 103.3, "ωB97M-V in C-PCM": 99.0}, "energy_without_thermal_terms_by_ωB97M-V_kJ_per_mol": 58.5, "centre": "Si2", "centre's_charge": 1.13, "centre's_neighbours": [{"atoms": "Si2–H3", "group": "H₂, which leaves", "length_ang": 1.957, "bond_order": 0.24, "charge": -0.23}, {"atoms": "Si2–C1", "group": "CH₃", "length_ang": 1.866, "bond_order": 0.88, "charge": -0.9, "angle_from_the_leaving_atom": 87}, {"atoms": "Si2–F4", "group": "F", "length_ang": 1.741, "bond_order": 0.45, "charge": -0.58, "hydrogen_bonds_accepted": 3, "angle_from_the_leaving_atom": 173}, {"atoms": "Si2–H12", "group": "H", "length_ang": 1.475, "bond_order": 0.91, "charge": -0.18, "angle_from_the_leaving_atom": 84}, {"atoms": "Si2–H13", "group": "H", "length_ang": 1.478, "bond_order": 0.91, "charge": -0.18, "angle_from_the_leaving_atom": 78}], "other_changing_bonds": [{"atoms": "H3–H14", "length_ang": 0.921, "bond_order": 0.57}, {"atoms": "F5–H14", "length_ang": 1.302, "bond_order": 0.27}], "other_imaginary_modes_counted_as_real_per_cm": ["10i"]}, "the products' complex"], "barrier_at_25_C_kJ_per_mol": {"ωB97M-V": 94.1, "PBE0-D3(BJ)": 96.1, "r²SCAN-D4": 86.3, "LC-ωPBE-D3(BJ)": 98.6, "CCSD(T)": 103.3, "ωB97M-V in C-PCM": 99.0}}, "net_reaction": {"about": "That bond's reaction with the neutral reagent, between separate molecules in the continuum with no explicit water, each at 1 mol/L but for water, which is pure. Against eight measured equilibria, ωB97M-V's net reactions are 28 kJ/mol (109%) too favourable for the four in which HF replaces a borate's OH, and 6 (47%) off on average for the rest. Against the NBS tables (Wagman et al., J. Phys. Chem. Ref. Data 11, Suppl. 2, 1982), ωB97M-V in SMD hydrates a lone HF 14 kJ/mol (43%) too weakly, and a water 4 kJ/mol (16%) too strongly, which by itself makes the side with HF too high.", "smiles": "C[SiH3] + F >> C[SiH2]F + [H][H]", "free_energy_at_25_C_kJ_per_mol": {"ωB97M-V": -102.1, "PBE0-D3(BJ)": -92.7, "r²SCAN-D4": -107.4, "LC-ωPBE-D3(BJ)": -97.0, "CCSD(T)": -100.7, "ωB97M-V in C-PCM": -106.3}, "energy_without_thermal_terms_by_ωB97M-V_kJ_per_mol": -98.1}, "starts_in_the_search": 10750, "series": ["Si–H, with H or CH₃ on the centre, in which what changes is the number of CH₃ groups on the centre", "SiH₂(CH₃)–H with each etchant"], "structures_ang": {"the separate cluster": ["C 0.059 -0.837 -0.526", "Si -0.052 0.743 0.467", "H -0.906 -1.060 -1.009", "H 0.827 -0.749 -1.311", "H 0.325 -1.686 0.125", "H -0.410 1.898 -0.400", "H 1.245 1.055 1.125", "H -1.087 0.636 1.531"], "the reactants' complex": ["C -0.227 -1.638 0.888", "Si 0.819 -2.274 -0.522", "H 1.099 -3.728 -0.375", "F -2.037 1.749 1.692", "F -2.549 1.196 -0.466", "O -0.459 1.014 -2.064", "O 1.743 1.542 -0.521", "O 0.667 1.942 2.045", "H -0.433 -0.565 0.760", "H -1.189 -2.174 0.930", "H 0.291 -1.779 1.850", "H 0.138 -2.073 -1.830", "H 2.127 -1.566 -0.583", "H -2.291 1.476 0.639", "H -1.255 1.050 -1.474", "H -0.450 0.113 -2.422", "H 0.968 1.316 -1.095", "H 2.294 0.745 -0.524", "H -0.303 1.866 1.920", "H 1.047 1.788 1.152"], "saddle 1": ["C -1.570 -0.187 0.584", "Si -0.389 -1.642 0.738", "H -0.911 -2.498 -0.433", "F 0.054 3.412 1.689", "F 0.582 -0.503 2.396", "O -0.091 -1.052 -2.667", "O 1.258 1.126 -1.550", "O 1.430 1.516 1.177", "H -2.594 -0.563 0.425", "H -1.562 0.468 1.465", "H -1.301 0.415 -0.299", "H 1.010 -1.516 0.262", "H -0.621 -2.603 1.846", "H 1.097 0.691 1.677", "H -0.426 -1.662 -1.981", "H -0.888 -0.743 -3.125", "H 0.783 0.347 -1.924", "H 2.138 1.096 -1.955", "H 0.638 2.586 1.463", "H 1.363 1.313 0.212"], "intermediate 1": ["C -1.591 -0.184 0.545", "Si -0.357 -1.597 0.775", "H -0.878 -2.412 -0.473", "F 0.061 3.400 1.794", "F 0.446 -0.658 2.281", "O -0.012 -1.061 -2.598", "O 1.255 1.176 -1.518", "O 1.428 1.500 1.199", "H -1.633 0.508 1.398", "H -1.322 0.397 -0.353", "H -2.599 -0.595 0.371", "H 1.028 -1.529 0.221", "H -0.675 -2.682 1.749", "H 1.079 0.676 1.641", "H -0.364 -1.625 -1.872", "H -0.797 -0.800 -3.104", "H 0.805 0.379 -1.887", "H 2.133 1.179 -1.929", "H 0.627 2.590 1.537", "H 1.367 1.338 0.223"], "saddle 2": ["C 0.201 -1.334 1.166", "Si -1.430 -0.791 0.410", "H -1.256 -2.089 -0.789", "F 0.154 -1.907 -2.407", "F -1.787 0.492 1.568", "O -0.225 2.685 1.280", "O 1.934 1.544 -0.012", "O 1.319 0.578 -2.572", "H 1.005 -1.301 0.415", "H 0.124 -2.376 1.519", "H 0.489 -0.698 2.017", "H -2.678 -1.525 0.736", "H -1.445 0.149 -0.737", "H -0.584 -1.985 -1.551", "H -0.688 3.303 0.693", "H -0.854 1.941 1.409", "H 2.163 0.779 0.537", "H 1.159 1.954 0.446", "H 1.497 0.886 -1.655", "H 0.902 -0.304 -2.474"], "the products' complex": ["C 0.804 1.478 0.075", "Si 1.648 0.184 1.146", "H 1.776 -0.808 -2.953", "F 0.023 -0.814 1.183", "F 3.205 0.974 1.218", "O -2.998 -0.291 -1.112", "O -0.696 -1.930 -1.145", "O -2.331 0.409 1.553", "H 0.014 1.987 0.651", "H 1.510 2.240 -0.288", "H 0.316 1.007 -0.793", "H 2.237 -1.023 0.509", "H 1.500 0.246 2.624", "H -2.140 1.355 1.637", "H -2.865 0.030 -0.194", "H -2.224 -0.879 -1.251", "H -0.018 -1.666 -1.786", "H -0.385 -1.553 -0.288", "H 2.070 -0.929 -2.261", "H -1.444 -0.017 1.475"], "saddle 3": ["C 1.484 -0.355 1.235", "Si -0.218 -0.983 0.797", "H 0.021 -2.328 2.199", "F -0.651 0.198 -0.408", "F 1.480 -3.969 1.866", "O -2.817 0.508 -2.205", "O 1.086 1.112 -2.477", "O -0.917 3.017 -0.091", "H 1.715 0.562 0.670", "H 1.550 -0.131 2.311", "H 2.248 -1.112 1.001", "H -0.358 -2.156 -0.087", "H -1.348 -0.695 1.705", "H 0.632 -2.995 2.029", "H -2.085 0.371 -1.577", "H -2.992 1.460 -2.161", "H 0.503 0.775 -1.773", "H 1.916 1.316 -2.019", "H -0.418 3.356 -0.849", "H -0.832 2.050 -0.165"]}, "run_times": ["search by a learned potential (OrbMol-v2) plus a model of solvation, 2 runs (12 to 20 atoms): 333 to 964 s each on 16 vCPUs (AMD EPYC, Intel Xeon).", "convergence of saddles, with the descents to their ends, by B3LYP-D4 in C-PCM water, in PySCF, 3 runs (20 atoms): 429 to 652 s each on 4 vCPUs (AMD EPYC, Intel Xeon).", "relaxation of the lowest candidates by B3LYP-D4 in C-PCM water, in PySCF, 8 runs (2 to 20 atoms): 12 to 352 s each on 4 vCPUs (AMD EPYC, Intel Xeon).", "vibrations by B3LYP-D4 in C-PCM water, in PySCF, 6 runs (20 atoms): 187 to 328 s each on 16 vCPUs (AMD EPYC).", "search by a learned potential (OrbMol-v2) plus a model of solvation, 4 runs (2 to 8 atoms): 11 to 22 s each on 4 vCPUs (AMD EPYC, Intel Xeon).", "vibrations by B3LYP-D4 in C-PCM water, in PySCF, 5 runs (2 to 12 atoms): 4 to 189 s each on 4 vCPUs (AMD EPYC, Intel Xeon).", "def2-TZVPD single points in PySCF, in four functionals in SMD water, and in ωB97M-V also in C-PCM and a vacuum, 11 runs (2 to 20 atoms): 5 to 452 s each on 4 vCPUs (AMD EPYC, Intel Xeon)."]}